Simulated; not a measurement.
{"formula": "C21H21ClSn", "space_group": "R3", "property": "electric field gradients and quadrupole couplings", "method": {"name": "r²SCAN+rVV10", "program": "dft", "known_error": "In our tests on 74 crystals, 83 quadrupole couplings of various elements lay typically 10% from the measured ones, and within 25% four times in five, though small ones can be far off."}, "notes": ["The gradients are for atoms at rest. Vzz is the tensor's principal value of largest size. A coupling is the size of eQVzz/h, for the isotope's tabulated quadrupole moment Q (Stone, IAEA, INDC(NDS)-0833, 2021). A site's number counts its element's sites in the structure's order.", "Spin–orbit coupling is left out, which can move the gradients at and beside Sn. In our tests it moved some heavy elements' by next to nothing, and Bi's in Bi₂Se₃ by over half.", "Our tests had no ²H. Where water or a CH₃, NH₃ or NH₄ group turns, a measured coupling is an average, and can be far smaller.", "The remaining notes are on the crystal's structure and ground state.", "In a crystal of molecules, the gap in r²SCAN+rVV10 was typically 35 to 45% narrower than by G₀W₀ in our tests."], "caution": "Some of these results are doubtful; see the notes after them.", "values": {"sites": {"Sn": {"Vzz_1e21_V_per_m2": 39.5, "asymmetry": 0.0}, "C1": {"Vzz_1e21_V_per_m2": 3.13, "asymmetry": 0.09}, "C2": {"Vzz_1e21_V_per_m2": 3.06, "asymmetry": 0.12}, "C3": {"Vzz_1e21_V_per_m2": 2.98, "asymmetry": 0.42}, "C4": {"Vzz_1e21_V_per_m2": 2.65, "asymmetry": 0.18}, "C5": {"Vzz_1e21_V_per_m2": 2.51, "asymmetry": 0.23}, "C6": {"Vzz_1e21_V_per_m2": 0.71, "asymmetry": 0.99}, "C7": {"Vzz_1e21_V_per_m2": 2.63, "asymmetry": 0.2}, "H1": {"Vzz_1e21_V_per_m2": 2.84, "asymmetry": 0.07, "isotope": "2H", "quadrupole_coupling_size_MHz": 0.197, "highest_NQR_line_MHz": 0.151}, "H2": {"Vzz_1e21_V_per_m2": 2.84, "asymmetry": 0.07, "isotope": "2H", "quadrupole_coupling_size_MHz": 0.196, "highest_NQR_line_MHz": 0.151}, "H3": {"Vzz_1e21_V_per_m2": 2.84, "asymmetry": 0.05, "isotope": "2H", "quadrupole_coupling_size_MHz": 0.196, "highest_NQR_line_MHz": 0.15}, "H4": {"Vzz_1e21_V_per_m2": 2.8, "asymmetry": 0.05, "isotope": "2H", "quadrupole_coupling_size_MHz": 0.194, "highest_NQR_line_MHz": 0.148}, "H5": {"Vzz_1e21_V_per_m2": 2.91, "asymmetry": 0.06, "isotope": "2H", "quadrupole_coupling_size_MHz": 0.201, "highest_NQR_line_MHz": 0.154}, "H6": {"Vzz_1e21_V_per_m2": 2.89, "asymmetry": 0.06, "isotope": "2H", "quadrupole_coupling_size_MHz": 0.199, "highest_NQR_line_MHz": 0.152}, "H7": {"Vzz_1e21_V_per_m2": 2.8, "asymmetry": 0.05, "isotope": "2H", "quadrupole_coupling_size_MHz": 0.194, "highest_NQR_line_MHz": 0.147}, "Cl": {"Vzz_1e21_V_per_m2": 15.6, "asymmetry": 0.0, "Vzz_axis": "along c (towards a neighbouring Sn)", "isotope": "35Cl", "quadrupole_coupling_size_MHz": 30.8, "highest_NQR_line_MHz": 15.4}}}, "structure": {"cell": {"a": 16.713, "c": 5.742}, "sites": [["Sn", "3a", 0, 0, -0.0163], ["C", "9b", 0.0079, 0.516, 0.9001], ["C", "9b", 0.0136, 0.4539, 0.5268], ["C", "9b", 0.058, 0.8576, 0.9673], ["C", "9b", 0.0689, 0.8239, 0.1808], ["C", "9b", 0.0941, 0.5355, 0.4745], ["C", "9b", 0.1385, 0.1115, 0.9142], ["C", "9b", 0.14, 0.3632, 0.0742], ["H", "9b", 0.0125, 0.7962, 0.3057], ["H", "9b", 0.0824, 0.2054, 0.6408], ["H", "9b", 0.0796, 0.3485, 0.7346], ["H", "9b", 0.1503, 0.1044, 0.7304], ["H", "9b", 0.1388, 0.426, 0.115], ["H", "9b", 0.1574, 0.7989, 0.4003], ["H", "9b", 0.1852, 0.0994, 0.0219], ["Cl", "3a", 0, 0, 0.4071]], "relaxed_in": "r²SCAN+rVV10", "starting_structure": "a measured one from the Crystallography Open Database"}, "ground_state": {"method": "r²SCAN+rVV10", "program": "dft", "energy_above_hull_meV_per_atom": 148, "magnetic_order": "none"}, "notes_on_the_results": {"notes": ["By Löwdin's projections, Cl's p orbital along the axis of Vzz holds 1.64 electrons, and the two across it 1.94 each on average. These counts move charge from anions to cations, so they compare only between sites with like neighbours, and to about 0.03 electron. In our tests such counts followed large changes of a gradient, but not always those of about 10%.", "Where the asymmetry is near 1, Vzz's sign and axis say little.", "The remaining notes are on the crystal's structure and ground state.", "Its volume ends 6% smaller than in the measured structure from which it began. The calculation leaves out thermal and zero-point expansion."]}, "run_times": {"this_property": ["r²SCAN+rVV10 single point with electric field gradients (44 atoms, 112 k-points): 19 s on 16 vCPUs (AMD EPYC).", "r²SCAN+rVV10 single point (44 atoms, 112 k-points): 24 s on 16 vCPUs (AMD EPYC).", "Together these used 11 vCPU-minutes."]}}